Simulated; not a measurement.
{"formula": "Mg2RhGa6", "space_group": "P-3m1", "property": "orbital make-up of the electronic states", "method": {"name": "r²SCAN, with Löwdin's projections of the states", "program": "our DFT code", "known_error": "In our tests on 61 crystals, our DFT code and VASP agreed within 0.05 eV on a centre and 1 point on a share nine times in ten, but another choice of orbitals often changes a share by 10 to 60% of itself, and typically moves a centre by 0.1 eV, or by 0.3 for an early metal's d and 0.7 for a metal's p."}, "notes": ["Our DFT code projects the states on free atoms' orbitals, made orthogonal by Löwdin's method, and our own script averages over energy, so counts and shares are approximate.", "A shell's centre is the mean energy of the middle 80% of its filled states, over all its element's atoms, and its marks are the means around their 10% and 90% points. Its count includes its share of the bonds, so a formally empty shell has one too.", "Energies are from the Fermi level, and states are counted down to −12 eV, or −17 for Ga 4s and Ga 4p. A shell may have gaps between its marks, so its centre is a mean and needn't be a level. Weight in a distant band can pull a mark far out, and the centre too.", "Densities of states are of both spins, and are converged to about 5%, except beside narrow peaks and in dips. Those at the Fermi level are averaged over about 0.1 eV, so beside a steep edge they take in its tail.", "The rest of the states lies in shells that aren't named, such as most elements' outer s, or in no orbital, as between the atoms. Most metals' empty p shells aren't projected on, so their neighbours' counts and shares take in part of that weight."], "values": {"filled_shells": {"Rh 4d": {"electrons_per_atom": 8.5, "centre_eV": -2.86, "lower_mark_eV": -4.7, "upper_mark_eV": -1.3}, "Ga 4s": {"electrons_per_atom": 1.1, "centre_eV": -6.67, "lower_mark_eV": -10.9, "upper_mark_eV": -1.9}, "Ga 4p": {"electrons_per_atom": 2.3, "centre_eV": -4.08, "lower_mark_eV": -9.0, "upper_mark_eV": -0.8}}, "states_at_the_fermi_level_per_eV_per_atom": 0.32, "mean_states_per_eV_per_atom_in_ranges_from_the_fermi_level": {"−1.5 to 0 eV": 0.36, "−0.3 to 0 eV": 0.28, "0 to 0.3 eV": 0.33, "0 to 1.5 eV": 0.32}, "shares_at_the_fermi_level_percent": {"Ga 4p": 56, "Ga 4s": 18, "Rh 4d": 16, "the rest": 10}, "states_at_the_fermi_level_per_eV_per_atom_of_its_element": {"Rh 4d": 0.47, "Ga 4s": 0.088, "Ga 4p": 0.27}}, "structure": {"cell": {"a": 5.333, "c": 6.257}, "sites": [["Mg", "2d", "1/3", "2/3", 0.0779], ["Rh", "1a", 0, 0, 0], ["Ga", "6i", 0.1692, 0.8308, 0.6722]], "relaxed_in": "r²SCAN", "starting_structure": "a calculated one from the Alexandria database"}, "ground_state": {"method": "r²SCAN", "program": "our DFT code", "energy_above_hull_meV_per_atom": 61, "magnetic_order": "none"}, "notes_on_the_results": {"notes": ["Within 1.5 eV of the Fermi level the density of states, per eV and atom and averaged over about 0.1 eV, is highest (0.53) at −1.25 eV. Within 1.5 eV of the Fermi level it is lowest (0.24) at −0.30 eV."]}, "run_times": {"this_property": ["Our DFT code, r²SCAN single point with density of states (9 atoms, 384 k-points, 2,156-point k-mesh for the density of states): 14 s on 16 vCPUs (AMD EPYC)."]}}